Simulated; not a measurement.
{"material": "perovskite BaTiO₃ with 1 La for Ba and 1 Al for Ti in 8 formula units, with its cations in a quasi-random order, stress-free", "wanted": "its permittivity, soft modes and gap, as a capacitor's dielectric", "series": ["perovskite ATiO₃ with 1 La for A and 1 Al for Ti in 8 formula units, with its cations in a quasi-random order, stress-free: A changes", "perovskite BaTiO₃ with n times 1 La for Ba and 1 Al for Ti, with its cations in a quasi-random order, stress-free: the share changes", "perovskite BaTiO₃ with 1 M for Ba and 1 Al for Ti in 8 formula units, with its cations in a quasi-random order, stress-free: M changes", "perovskite BaTiO₃ with 1 La for Ba and 1 M for Ti in 8 formula units, with its cations in a quasi-random order, stress-free: M changes", "perovskite BaTiO₃ with 1 La for Ba in 8 formula units, made neutral, with its cations in a quasi-random order, stress-free: what makes it neutral changes"], "method": "Plane-wave PAW DFT in VASP 6.6.1 (a patched build, r10), at 0 K and without spin, in a neutral periodic cell, Ba₇LaTi₇AlO₂₄. It has a cutoff of 600 eV, mostly the GW potentials, a correction for Pulay stress, and 8 k-points, moved a quarter of a step off Γ. Its cations' order is the one in that cell whose pair correlations are nearest to a random alloy's. The learned potential PET-MAD searched for distortions from 34 shaken starts, and PBEsol relaxed its lowest 3 minima and went on from the lowest. Each functional relaxed the atoms and the lattice itself, and went on downhill wherever a vibration at Γ was unstable, alone or with a strain, whose stiffness was taken from the learned potential. So only distortions with this cell's period were tried. Force constants are by central differences: along all 117 directions in PBEsol, and along the soft and polar ones (12 in r²SCAN+rVV10 and 16 in the LDA) in the others, with PBEsol's between the rest. Optical permittivities and Born charges are by perturbation theory, which VASP doesn't have for meta-GGAs. So each permittivity that is labelled r²SCAN+rVV10 has that functional's structure and forces, but PBEsol's optical part and Born charges on that structure. For fields of 1 MV/cm, the atoms are relaxed at fixed strain under the field's forces on their zero-field Born charges, with the symmetry that the field leaves. Gaps are on a finer mesh through Γ. A hybrid's is for the r²SCAN+rVV10 structure, as PBEsol's gap there plus the hybrid's change from it on a coarse mesh. The dielectric-dependent hybrid is PBE0 with its share of exact exchange set to 1 over PBEsol's mean optical permittivity there.", "definitions": "Permittivities are relative and at fixed strain, for one domain with classical ions at 0 K, and have no part from moving walls, hopping defects or carriers. a, b and c are the conventional axes of the ideal perovskite structure, as this cell deforms them. Where it shears them, values along a, b and c are along the three perpendicular directions that lie nearest to them. A mean is a third of the trace. A numerical range is for every force constant being 0.1 eV/Å² stiffer or softer, and a permittivity is given as over a value where a direction that carries a dipole is too flat to resolve. The permittivity between two fields is the change in electric displacement over the change in field, each applied to the relaxed cell. An axis's soft mode is the lowest transverse vibration that gives at least a tenth of the ions' permittivity along it, or else the one that gives most. Where several give about a tenth, a slight change in the forces can change which that is. A negative frequency is an imaginary one. A polar distortion is one that allows a polarisation which the ions on their ideal sites wouldn't, and may be only a dopant's off-centring. Shifts are from the nearest ideal sites, less the anions' mean shift. Their polarisation has no part from the electrons, and includes that of the atoms that move around a dopant or vacancy, which isn't ferroelectricity. Space groups hold within 0.012 Å, and coordinations are Hoppe's effective ones. A cell's framework is the bonds of the cations on Ti's sites, up to 1.3 times each one's mean length. The cell counts as its phase while it keeps most of the ideal framework's bonds, gains few others, and keeps roughly its shape, so it may be tilted, distorted, or rebuilt around a dopant.", "known_errors": ["Against measurements, where the first method is judged by marks that were set beforehand. In these checks alone, a cell with any polar distortion counts as having a 1/ε of 0, since none of the measured crystals is ferroelectric.", "1/ε of titanates and KTaO₃ at room temperature, in r²SCAN+rVV10, PBEsol and the LDA: 5 values are off by a mean 46%, 61% and 32%, or with signs −43%, −61% and −12% (mark 20%). That misses. Scored again afterwards, with each polar cell's own permittivity: 5 values are off by a mean 36%, 42% and 32%, or with signs −33%, −41% and −12%.", "1/ε of rutile, titanates and BaZrO₃ under 50 K, in r²SCAN+rVV10, PBEsol and the LDA: 6 values are off by a mean 32%, 49% and 31%, or with signs −27%, −49% and −2.7% (mark 20%). That misses.", "1/ε between undoped oxides or their axes, in r²SCAN+rVV10, PBEsol and the LDA: 20 changes are off by 23%, 24% and 26% of their mean size (mark 50%); the sign is right in 20, 20 and 20 of 20 (mark 80%). That passes. Scored again afterwards, with each polar cell's own permittivity: 20 changes are off by 24%, 26% and 26% of their mean size; the sign is right in 20, 19 and 20 of 20.", "1/ε with doping or alloying, in rutile, perovskites and MgO, where Al in rutile has only a sign, in r²SCAN+rVV10, PBEsol and the LDA: 7 changes are off by 132%, 122% and 136% of their mean size (mark 50%); the sign is right in 8, 5 and 7 of 10 (mark 80%). That misses. Scored again afterwards, with each polar cell's own permittivity: 7 changes are off by 62%, 72% and 63% of their mean size; the sign is right in 8, 6 and 7 of 10.", "Whether a crystal, alloy or strained film is ferroelectric when cold, in r²SCAN+rVV10, PBEsol and the LDA: it's right in 17, 15 and 17 of 19 (mark 80%). That passes.", "SrTiO₃'s permittivity between ±1 MV/cm at room temperature, from a fit that is probably extrapolated, and which of two directions in rutile a field lowers more, in r²SCAN+rVV10, PBEsol and the LDA: 1 value is off by 39%, 54% and 17%, or with signs 39%, 54% and 17% (mark 30%); the sign is right in 1, 1 and 1 of 1 (mark 100%). That misses.", "Undoped oxides' soft modes at room temperature, in r²SCAN+rVV10, PBEsol and the LDA: 11 values are off by a mean 17%, 27% and 15%, or with signs −14%, −27% and −9% (mark 15%). That misses.", "Undoped oxides' lattice constants at room temperature, in r²SCAN+rVV10, PBEsol and the LDA: 12 values are off by a mean 0.2%, 0.3% and 1.2%, or with signs −0.2%, −0.3% and −1.2% (mark 0.5%). That passes.", "Undoped oxides' optical permittivity, which for the first method is PBEsol's on its structure, in r²SCAN+rVV10, PBEsol and the LDA: 7 values are off by a mean 15%, 16% and 15%, or with signs 15%, 16% and 15% (mark 10%). That misses.", "Undoped oxides' gaps, mostly optical ones, in HSE06, the dielectric-dependent hybrid, r²SCAN+rVV10, PBEsol and the LDA: 18 values are off by a mean 8%, 6%, 29%, 42% and 40%, or with signs −2.6%, 3.0%, −29%, −42% and −40% (mark 10%); 11 changes are off by 38%, 20%, 38%, 48% and 43% of their mean size (mark 50%); the sign is right in 10, 11, 10, 9 and 10 of 11 (mark 80%). That passes.", "A ferroelectric cell's permittivity is that of one frozen domain. So a dopant or strain that makes it more polar can lower it here, and yet raise it at room temperature, by bringing the Curie point nearer. No such permittivity has a check against measurements.", "A finer k-mesh moved a soft mode's force constant by up to 0.1 eV/Å² in rutile, anatase and SrTiO₃, which is about 3% of a permittivity of 100, and 30% of one of 1,000. Equivalent axes can differ by as much. Four cases were repeated whole on finer meshes, which moved their gaps by under 1%.", "In the first 63 repeats in Quantum ESPRESSO, with other potentials, PBEsol's 1/ε differed by a median 3%. Soft crystals differed more: KTaO₃'s permittivity was about 330 here and 2,500 there, and BaO's 109 and 75.", "A doped cell is one arrangement, and not an average over them. So the arrangement, and the cell's shape, can decide the sign of a change, and of a trend with the share.", "The learned potential slightly favours polar forms. Of the first 135 cells that were searched again from another seed, two ended lower, by 1 and 4 meV per formula unit. "], "doubts": ["Some of these results are doubtful; see the notes after them."], "static_permittivity_along_a_b_c": {"r²SCAN+rVV10": [92.2, 92.2, 92.2], "PBEsol": [103, 103, 103], "LDA": [196, 196, 196]}, "mean_static_permittivity": {"r²SCAN+rVV10": 92.2, "PBEsol": 103, "LDA": 196}, "principal_static_permittivities": {"r²SCAN+rVV10": [58.5, 109, 109], "PBEsol": [65.4, 123, 123], "LDA": [137, 226, 226]}, "optical_permittivity_along_a_b_c": {"PBEsol on the r²SCAN+rVV10 structure": [6.02, 6.02, 6.02], "PBEsol": [6.04, 6.04, 6.04], "LDA": [6.22, 6.22, 6.22]}, "along c (the most polarisable axis in PBEsol)": {"static_permittivity's_numerical_range": {"r²SCAN+rVV10": [88.6, 96.2], "PBEsol": [98.8, 109], "LDA": [181, 214]}, "permittivity_between_fields_of_±1_MV_per_cm": {"r²SCAN+rVV10": 217, "PBEsol": 219, "LDA": 186}, "polarisation_gained_in_each_field_uC_per_cm2": {"r²SCAN+rVV10": [32.3, 6.02], "PBEsol": [32.08, 6.56], "LDA": [23.94, 8.86]}, "energy_stored_in_each_field_J_per_cm3": {"r²SCAN+rVV10": [5.5, 2.79], "PBEsol": [6.14, 2.99], "LDA": [5.45, 3.67]}}, "soft_mode_along_a_b_c_per_cm": {"r²SCAN+rVV10": [86, 86, 86], "PBEsol": [79, 79, 79], "LDA": [79, 79, 79]}, "its_share_of_the_ions'_permittivity": {"r²SCAN+rVV10": [0.15, 0.15, 0.15], "PBEsol": [0.18, 0.18, 0.18], "LDA": [0.38, 0.38, 0.38]}, "the_cell's_lowest_and_highest_optical_vibration_per_cm": {"PBEsol": [78, 778]}, "gap_eV": {"r²SCAN+rVV10": 2.49, "PBEsol": 2.12, "LDA": 1.94, "HSE06": 3.6, "dielectric-dependent hybrid": 3.59}, "dielectric-dependent_hybrid's_share_of_exact_exchange": 0.166, "space_group": {"r²SCAN+rVV10": "R3m, whose arrangement is itself polar", "PBEsol": "R3m, whose arrangement is itself polar", "LDA": "R3m, whose arrangement is itself polar"}, "a_b_c_A": {"r²SCAN+rVV10": [3.97, 3.97, 3.97], "PBEsol": [3.958, 3.958, 3.958], "LDA": [3.92, 3.92, 3.92]}, "angles_deg": {"r²SCAN+rVV10": [90.0, 90.0, 90.0], "PBEsol": [89.9, 90.1, 90.1], "LDA": [90.0, 90.0, 90.0]}, "volume_per_formula_unit_A3": {"r²SCAN+rVV10": 62.58, "PBEsol": 61.99, "LDA": 60.22}, "mean_polar_shift_of_Ti_along_a_b_c_A": {"r²SCAN+rVV10": [0.062, -0.062, -0.062], "PBEsol": [0.06, -0.06, -0.06], "LDA": [0.033, -0.033, -0.033]}, "polarisation_of_the_ions'_shifts_by_formal_charges_uC_per_cm2": {"r²SCAN+rVV10": 14.2, "PBEsol": 14.1, "LDA": 8.3}, "mean_angle_at_the_anions_that_join_octahedra_deg": {"r²SCAN+rVV10": 174.6, "PBEsol": 174.6, "LDA": 176.3}, "what_explains_them_in_r²SCAN+rVV10": {"by_element": {"Ba": {"mean_bond_A": 2.815, "shortest_bond_A": 2.751, "coordination": 11.9, "largest_shift_A": 0.07, "mean_PBEsol_born_charge_along_a_b_c_e": [2.81, 2.81, 2.81]}, "La": {"mean_bond_A": 2.701, "shortest_bond_A": 2.567, "coordination": 11.0, "largest_shift_A": 0.22, "mean_PBEsol_born_charge_along_a_b_c_e": [4.27, 4.27, 4.27]}, "Ti": {"mean_bond_A": 1.966, "shortest_bond_A": 1.874, "coordination": 5.6, "largest_shift_A": 0.16, "mean_PBEsol_born_charge_along_a_b_c_e": [6.43, 6.43, 6.43]}, "Al": {"mean_bond_A": 1.983, "shortest_bond_A": 1.98, "coordination": 6.0, "largest_shift_A": 0.03, "mean_PBEsol_born_charge_along_a_b_c_e": [4.04, 4.04, 4.04]}, "O": {"largest_shift_A": 0.09, "mean_PBEsol_born_charge_along_a_b_c_e": [-3.04, -3.04, -3.04]}}, "framework's_bonds": {"ideal": 48, "lost": 0, "new": 0}, "valence_edge": {"over_the_mean_potential_at_the_oxygen_cores_eV": 122.13, "elements'_shares": {"O": 0.99}}, "conduction_edge": {"over_the_mean_potential_at_the_oxygen_cores_eV": 124.62, "elements'_shares": {"Ti": 0.91, "O": 0.08}}}, "changes": {"from": "perovskite BaTiO₃, stress-free", "1000 over the mean static permittivity": {"r²SCAN+rVV10": -9.7, "PBEsol": -8.2, "LDA": -6.1, "methods_agree_on_the_sign": "yes"}, "the permittivity between fields of ±1 MV/cm along the most polarisable axis": {"r²SCAN+rVV10": 163.6, "PBEsol": 152.6, "LDA": -73.0, "methods_agree_on_the_sign": "no"}, "the gap, in eV": {"r²SCAN+rVV10": -0.26, "PBEsol": -0.2, "LDA": -0.19, "HSE06": -0.27, "dielectric-dependent hybrid": -0.29, "methods_agree_on_the_sign": "yes"}}, "r²SCAN+rVV10_structure": {"cell_A": [[7.94, -0.003, -0.003], [-0.003, 7.94, 0.003], [-0.003, 0.003, 7.94]], "fractional_positions": {"Ba": "0.0036 0.9964 0.0001; 0.0034 0.5014 0.0014; 0.0036 0.5001 0.4964; 0.4986 0.9966 0.0014; 0.4999 0.9964 0.4964; 0.4996 0.5004 0.0004; 0.4986 0.5014 0.4966", "La": "0.0132 0.9868 0.4868", "Ti": "0.2558 0.2522 0.2442; 0.2562 0.2435 0.7435; 0.2558 0.7442 0.7522; 0.7565 0.2435 0.2438; 0.7592 0.2408 0.7408; 0.7478 0.7442 0.2442; 0.7565 0.7438 0.7435", "Al": "0.2498 0.7502 0.2502", "O": "0.2464 0.2488 0.0037; 0.9962 0.2442 0.2596; 0.2416 0.9992 0.2584; 0.2404 0.2442 0.5038; 0.9950 0.2491 0.7491; 0.2404 0.0038 0.7442; 0.2485 0.7515 0.0001; 0.0008 0.7584 0.2584; 0.2485 0.5001 0.2515; 0.2416 0.7584 0.4992; 0.9962 0.7596 0.7442; 0.2464 0.5037 0.7488; 0.7492 0.2508 0.0070; 0.4963 0.2488 0.2536; 0.7558 0.0038 0.2596; 0.7509 0.2491 0.5050; 0.4930 0.2508 0.7508; 0.7509 0.0050 0.7491; 0.7512 0.7536 0.0037; 0.4999 0.7515 0.2515; 0.7512 0.5037 0.2536; 0.7558 0.7596 0.5038; 0.4963 0.7536 0.7488; 0.7492 0.5070 0.7508"}}, "notes_on_the_results": {"doubts": ["In r²SCAN+rVV10, PBEsol and the LDA a field of 1 MV/cm seems to switch the cell to another polarisation or form, which may even lie slightly lower, so the permittivity between the fields includes that jump, and may not be reversible.", "In r²SCAN+rVV10, PBEsol and the LDA the cell is polar, so its permittivity may be a frozen ferroelectric's, and far from that at room temperature."]}, "run_times": ["a search with the learned potential PET-MAD, 3 runs (20 to 40 atoms): 81 to 274 s each on 16 vCPUs (AMD EPYC).", "PBEsol relaxation in VASP, 4 runs (40 atoms): 167 to 534 s each on 32 vCPUs (AMD EPYC, Intel Xeon).", "PBEsol forces on displaced atoms in VASP, 3 runs (40 atoms): 1,351 to 2,402 s each on 32 vCPUs (AMD EPYC, Intel Xeon).", "r²SCAN+rVV10 relaxation in VASP, 2 runs (40 atoms): 1,099 to 1,650 s each on 32 vCPUs (AMD EPYC).", "PBEsol permittivity and Born charges by perturbation theory in VASP, 2 runs (40 atoms): 2,483 to 3,445 s each on 32 vCPUs (Intel Xeon).", "r²SCAN+rVV10 forces on displaced atoms in VASP, 2 runs (40 atoms): 1,068 to 1,238 s each on 32 vCPUs (AMD EPYC).", "r²SCAN+rVV10 relaxation under constant forces in VASP, 7 runs (40 atoms): 1,035 to 2,191 s each on 32 vCPUs (AMD EPYC, Intel Xeon).", "r²SCAN+rVV10 levels on a fine mesh in VASP (40 atoms): 1,013 s on 32 vCPUs (AMD EPYC).", "PBEsol relaxation under constant forces in VASP, 3 runs (40 atoms): 284 to 1,230 s each on 32 vCPUs (AMD EPYC).", "PBEsol levels on a fine mesh in VASP, 2 runs (40 atoms): 682 to 755 s each on 32 vCPUs (AMD EPYC).", "LDA relaxation in VASP (40 atoms): 617 s on 32 vCPUs (AMD EPYC).", "LDA forces on displaced atoms in VASP, 2 runs (40 atoms): 719 to 1,290 s each on 32 vCPUs (Intel Xeon).", "LDA permittivity and Born charges by perturbation theory in VASP (40 atoms): 2,325 s on 32 vCPUs (Intel Xeon).", "LDA relaxation under constant forces in VASP, 2 runs (40 atoms): 343 to 620 s each on 32 vCPUs (Intel Xeon).", "LDA levels on a fine mesh in VASP (40 atoms): 548 s on 32 vCPUs (Intel Xeon).", "HSE06 single point in VASP, 3 runs (20 to 40 atoms): 255 to 1,107 s each on 32 vCPUs (AMD EPYC).", "dielectric-dependent hybrid single point in VASP (40 atoms): 788 s on 32 vCPUs (Intel Xeon).", "PBEsol relaxation in VASP, 8 runs (20 atoms): 97 to 380 s each on 16 vCPUs (AMD EPYC, Intel Xeon).", "PBEsol forces on displaced atoms in VASP, 4 runs (20 atoms): 767 to 889 s each on 16 vCPUs (AMD EPYC, Intel Xeon).", "r²SCAN+rVV10 relaxation in VASP, 2 runs (20 atoms): 628 to 671 s each on 16 vCPUs (AMD EPYC).", "PBEsol permittivity and Born charges by perturbation theory in VASP, 2 runs (20 atoms): 805 to 1,120 s each on 16 vCPUs (AMD EPYC, Intel Xeon).", "r²SCAN+rVV10 forces on displaced atoms in VASP, 4 runs (20 atoms): 537 to 859 s each on 16 vCPUs (AMD EPYC).", "LDA relaxation in VASP, 2 runs (20 atoms): 174 to 229 s each on 16 vCPUs (AMD EPYC, Intel Xeon).", "LDA forces on displaced atoms in VASP, 2 runs (20 atoms): 360 to 547 s each on 16 vCPUs (AMD EPYC).", "PBEsol levels on a fine mesh in VASP, 2 runs (20 atoms): 130 to 291 s each on 16 vCPUs (AMD EPYC)."]}